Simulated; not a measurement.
{"formula": "MnIr4", "space_group": "I4/m", "property": "surface energy and work function", "of": {"face": "(1 1 0)", "termination": "half a plane of Mn, with Ir at 0.85 Å beneath it as cut"}, "method": {"name": "r²SCAN on a slab", "program": "dft", "known_error": "In our r²SCAN tests on four faces of Fe and Ni, work functions were 0.25 to 1.0 eV too low, and Fe's mean surface energy matched measurement; other magnets' are untested."}, "notes": ["Those differ slightly, which adds to the error of any difference between the runs, and can by itself fail a check.", "The slab was started in the crystal's magnetic order, and no other was tried at the face.", "The surface stress is rough: in our test on one face of a metal, it went from 0.8 to 1.9 N/m with the mesh and the thickness.", "The moments are sizes, for each element's outermost atoms, however deep those lie. Each is within a sphere whose radius is about 0.4 of its atom's shortest bond, so a change in that bond at the face changes the value by that alone.", "The cut leaves half of one plane on each side, and a face that ends in a whole plane can have very different values.", "The cut breaks 36.6 Mn–Ir (2.69 to 2.72 Å) and 24.4 Ir–Ir (2.69 to 2.72 Å) bonds per nm², for the two new faces together.", "The slab is bare and stoichiometric. A learned potential (PET-OMat) chose its cut and starting positions, from which r²SCAN relaxed it. A reconstruction may have been missed, and no other thickness was tried.", "The values leave out spin–orbit coupling.", "The remaining notes are on the crystal's structure and ground state.", "A non-collinear magnetic order, of which none was calculated, may be lower.", "r²SCAN can give a metal moments that are too large, or that the real one lacks, and can choose the wrong order."], "values": {"surface_energy_J_per_m2": 2.96, "work_function_eV": 4.33, "tensile_surface_stress_averaged_over_directions_N_per_m": 2.3, "outer_atoms_move_out_from_slab_middle_A": {"Mn": -0.09}, "moment_within_spheres_of_topmost_atoms_μB": {"Mn": 4.11}, "their_moment_within_spheres_in_the_crystal_μB": {"Mn": 3.54}}, "structure": {"cell": {"a": 6.044, "c": 3.837}, "sites": [["Mn", "2a", 0, 0, 0], ["Ir", "8h", 0.1986, 0.3976, 0]], "relaxed_in": "r²SCAN", "starting_structure": "a calculated one, made by putting other elements into a structure from the Materials Project or the Crystallography Open Database and relaxing it with the learned potential PET-OMat", "slab": {"atoms": 60, "thickness_A": 12.8, "surface_cell": {"a": 7.67, "b": 8.55, "gamma": 90.0}}}, "ground_state": {"method": "r²SCAN", "program": "dft", "energy_above_hull_meV_per_atom": 17, "magnetic_order": "antiferromagnetic"}, "notes_on_the_results": {"notes": ["Another cut of this face gives 2.94 J/m², as the mean of its two sides."]}, "run_times": {"this_property": ["The learned potential PET-OMat, first guess at the structure, which DFT may not use (10 atoms): 12 s on 4 vCPUs (Intel Xeon).", "The learned potential PET-OMat, screening and relaxations of candidate slabs, 3 runs (at most 96 atoms): from 48 s (1 face) to 81 s (15 faces) on 16 vCPUs, summing to 3.3 min.", "r²SCAN relaxation in a fixed cell (50 atoms, 24 k-points, spin-polarised, cell with vacuum, 5 steps): 91 s on 16 vCPUs (AMD EPYC).", "r²SCAN single point (50 atoms, 48 k-points, spin-polarised, cell with vacuum): 6.2 min on 32 vCPUs (Intel Xeon).", "r²SCAN single point, 2 runs (10 atoms, spin-polarised): 32 s (1,440 k-points) and 35 s (1,512 k-points) on 16 vCPUs (AMD EPYC).", "r²SCAN relaxation in a fixed cell, 4 runs (spin-polarised, cell with vacuum): from 82 s (30 atoms, 50 k-points, 5 steps) to 9.7 min (80 atoms, 18 k-points, 6 steps) on 16 vCPUs (AMD EPYC), summing to 20 min.", "r²SCAN single point, 7 runs (spin-polarised): from 38 s (10 atoms, 1,680 k-points) to 10 min (80 atoms, 36 k-points, cell with vacuum) on 16 vCPUs (AMD EPYC), summing to 23 min.", "Together these used 16 vCPU-hours.", "These runs were for 5 cuts of its faces together."]}}